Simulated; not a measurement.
{"formula": "Pt2TiSi", "space_group": "Cmcm", "property": "electric field gradients and quadrupole couplings", "method": {"name": "r²SCAN", "program": "dft", "known_error": "These runs use's own PAW data, which differ from the ground state's."}, "notes": ["The gradients are for atoms at rest. Vzz is the tensor's principal value of largest size. A coupling is the size of eQVzz/h, for the isotope's tabulated quadrupole moment Q (Stone, IAEA, INDC(NDS)-0833, 2021).", "Spin–orbit coupling is left out, which can move the gradients at and beside Pt. In our tests it moved some heavy elements' by next to nothing, and Bi's in Bi₂Se₃ by over half.", "We haven't compared a gradient at Pt with measurement, so the known error doesn't cover it."], "caution": "Some of these results are doubtful; see the notes after them.", "structure": {"cell": {"a": 3.732, "b": 9.418, "c": 6.834}, "sites": [["Pt", "8f", 0, 0.1373, 0.0473], ["Ti", "4c", 0, 0.4455, 0.25], ["Si", "4c", 0, 0.7273, 0.25]], "relaxed_in": "r²SCAN", "starting_structure": "a calculated one from the Alexandria database"}, "values": {"sites": {"Pt": {"Vzz_1e21_V_per_m2": 7.61, "asymmetry": 0.65, "Vzz_axis": "along a"}, "Ti": {"Vzz_1e21_V_per_m2": 1.49, "asymmetry": 0.07, "isotope": "49Ti", "quadrupole_coupling_size_MHz": 8.87, "highest_NQR_line_MHz": 1.9}, "Si": {"Vzz_1e21_V_per_m2": -0.42, "asymmetry": 0.31}}}, "ground_state": {"method": "r²SCAN", "program": "dft", "energy_above_hull_meV_per_atom": 52, "magnetic_order": "none"}, "notes_on_the_results": {"notes": ["By Löwdin's projections in the DFT code, Pt's d orbitals hold 8.96 electrons, and dxy + dx²−y² − (dxz + dyz)/2 − dz² is −0.03, with z along the axis of Vzz. These counts move charge from anions to cations, so they compare only between sites with like neighbours, and to about 0.03 electron. A positive imbalance makes Vzz more positive, but uneven p orbitals, which aren't counted, often outweigh it.", "The gradient at Pt is what is left of large parts that cancel.", "At Ti and Si, a coarser mesh of k-points may change the gradient by up to a quarter, or by 0.04 × 10²¹ V/m² where it is small."]}, "run_times": {"this_property": ["r²SCAN single point with electric field gradients (8 atoms, 3,402 k-points): 1.9 min on 4 vCPUs (Intel Xeon).", "r²SCAN single point with electric field gradients on a coarser k-mesh as a check (8 atoms, 1,728 k-points): 80 s on 4 vCPUs (Intel Xeon).", "r²SCAN single point (8 atoms, 800 k-points): 30 s on 4 vCPUs (AMD EPYC).", "Together these used 15 vCPU-minutes."]}}